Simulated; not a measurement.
{"formula": "InCrO4", "space_group": "Cmcm", "property": "altermagnetism and spin splitting", "method": {"name": "r²SCAN+U (U = 1 eV on Cr)", "program": "dft", "known_error": "Its classing of a given order agreed with a second analysis for all 137 antiferromagnets in our tests, so it is as sure as the calculated order and structure."}, "notes": ["These values belong to the calculated collinear order, which may well not be the real one, and another order would have others.", "The remaining notes are on the crystal's structure and ground state.", "r²SCAN+U can choose the wrong magnetic order, or give one to a crystal that really has none."], "caution": "The crystal's structure or ground state is in some doubt; see the notes after the results.", "structure": {"cell": {"a": 5.728, "b": 8.249, "c": 6.678}, "sites": [["In", "4a", 0, 0, 0], ["Cr", "4c", 0, 0.3634, 0.25], ["O", "8f", 0, 0.2596, 0.0391], ["O", "8g", 0.2411, 0.9787, 0.25]], "relaxed_in": "r²SCAN+U (U = 1 eV on Cr)", "starting_structure": "a calculated one from the Open Quantum Materials Database"}, "values": {"is_altermagnet": false, "largest_spin_moment_within_a_sphere_μB": 0.78}, "ground_state": {"method": "r²SCAN+U", "program": "dft", "energy_above_hull_meV_per_atom": 73, "magnetic_order": "antiferromagnetic", "kind_of_order_is_decided_in_this_method": false}, "notes_on_the_results": {"notes": ["In the calculated order, spins are opposed in all of the Cr–Cr pairs at 4.03 Å and in all at 4.78 Å. The real crystal's pattern can be another.", "It isn't an altermagnet, since an inversion takes one spin's atoms to the other's, which makes the two spins' bands the same at every k-point. None of the orders that were searched is one.", "The remaining notes are on the crystal's structure and ground state.", "The magnetic order is undecided, since the lowest states are too close to rank with confidence.", "The gap depends on the order: in r²SCAN+U and on the same k-points, another state, with a net moment of 1.0 μB per formula unit, has a gap that is 0.37 eV narrower.", "In our tests on oxides of tetravalent or pentavalent Cr, so narrow a gap in r²SCAN with a U was typically a quarter of HSE06's. So it may be several times too narrow, though the only one that we could set against measurement was too wide."]}}